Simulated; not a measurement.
{"formula": "ZrFe4Ga", "space_group": "F-43m", "property": "magnetic ground state among collinear orders", "method": {"name": "r²SCAN", "program": "dft", "known_error": "On metals of V to Ni other than oxides and halides in our tests, it told rightly whether a magnet has a net moment or is an antiferromagnet in 82 of 96, made strong magnets' net moments 14% too large on average, and gave moments to 13 of 22 that have no magnetic order. Its competing phases and elements may have used any of our builds. Put on one zero, their energies agreed within 0.13 meV per atom in nine of ten, but about one magnetic run in fifty ended in another state."}, "notes": ["The moments are spins alone, and a site's is that within a sphere whose radius is about 0.4 of its atom's shortest bond.", "Moments that are too large can reverse the polarisation's sign, as they do in iron.", "r²SCAN puts the magnetic metals Cr, Fe and Co too low in energy beside many of their compounds, so one that has been made can seem unstable, most of all where that element is among its competing phases.", "In our tests r²SCAN made most magnetic metals' net moments too large, a few by over half. A weak moment can be several times too large, and even a large one may not be real."], "caution": "Some of these results are doubtful; see the notes after them.", "structure": {"cell": {"a": 6.908}, "sites": [["Zr", "4a", 0, 0, 0], ["Fe", "16e", 0.6253, 0.6253, 0.6253], ["Ga", "4c", 0.25, 0.25, 0.25]], "relaxed_in": "r²SCAN", "starting_structure": "a calculated one from the Alexandria database"}, "values": {"magnetic_order": "ferrimagnetic", "kind_of_order_is_decided_in_this_method": true, "net_moment_μB_per_formula_unit": 7.97, "magnetisation_T": 1.13, "site_moments_μB": {"Zr": -0.66, "Fe": 2.4, "Ga": -0.12}, "spin_polarisation_at_fermi_level_percent": -35, "list_of_orders": [{"order": "parallel spins on Fe with Zr opposed", "energy_meV_per_magnetic_atom": 0}, {"order": "spins opposed in 1/4 of the Fe–Fe pairs at 2.44 Å and half at 4.23 Å", "energy_meV_per_magnetic_atom": 72}, {"order": "spins opposed in 1/3 of the Fe–Fe pairs at 2.44 Å and 2/3 at 4.23 Å", "energy_meV_per_magnetic_atom": 109}, {"order": "spins opposed in 2/3 of the Fe–Fe pairs at 2.44 Å and 1/3 at 4.23 Å", "energy_meV_per_magnetic_atom": 338}]}, "ground_state": {"method": "r²SCAN", "program": "dft", "energy_above_hull_meV_per_atom": 115}, "notes_on_the_results": {"notes": ["By their coarse meshes of k-points, the list's energies can be several meV off.", "The polarisation is averaged over about 0.1 eV, and is negative since it favours the minority spin.", "This is the lowest state found from nine collinear starts. The list's distances and energies, per Fe, are from rougher runs with fewer k-points, on the structure relaxed from parallel spins. With the two compared states relaxed and with the full k-points, the best other state whose large spins aren't parallel lies 65 meV per Fe higher. The list leaves out further states, from +120 up."]}}